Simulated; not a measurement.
{"formula": "Cu2MgGeSe4", "space_group": "I-42m", "property": "relaxed structure and formation energy", "method": {"name": "r²SCAN", "program": "dft", "known_error": "On compounds other than oxides and halides in our tests, it missed measured formation enthalpies by 0.06 eV per atom and volumes by 1.6% on average. Its competing phases and elements may have used any of our builds. Put on one zero, their energies agreed within 0.13 meV per atom in nine of ten, but about one magnetic run in fifty ended in another state."}, "notes": ["A learned potential took the relaxation's first steps, and DFT finished it. No distortion of lower symmetry was looked for, except any that an order of spins or orbitals brings, so the crystal may be unstable against one.", "The hull is built from a list of measured and predicted phases of these elements, in the same method. Most of those were relaxed by a learned potential and then loosely by DFT, which in a few left the potential's cell as it was.", "In our tests the cohesive energies of 22 transition metals missed by 0.4 eV per atom on average, and a compound carries its elements' errors in proportion.", "The formation energy is relative to fcc Cu, hcp Mg, diamond Ge and trigonal Se.", "Our list of phases has no other structure of this formula, so none was compared.", "r²SCAN puts Cu's and Ag's filled d levels too high, so such a compound's gap is typically 0.6 to 1.1 eV too narrow, and can close."], "caution": "Some of these results are doubtful; see the notes after them.", "values": {"formation_energy_eV_per_atom": -0.581, "energy_above_hull_meV_per_atom": 18, "cohesive_energy_eV_per_atom": 3.52, "band_gap_eV": 0.46, "gap_is_direct": true, "least_direct_gap_eV": 0.46, "density_g_per_cm3": 4.96, "volume_Å3_per_atom": 22.62, "magnetic_order": "none", "dimensions_of_bonding": 3, "is_polar": false, "nearest_neighbours_Å": {"Ge–Se": 2.4, "Cu–Se": 2.41, "Mg–Se": 2.59}, "neighbours": {"Cu": "4 Se at 2.41 Å [CuSe₄ tetrahedron, angles 107 to 115°]", "Mg": "4 Se at 2.59 Å [MgSe₄ tetrahedron]", "Ge": "4 Se at 2.40 Å [GeSe₄ tetrahedron, angles 105 to 112°]", "Se": "1 Ge at 2.40 Å, 2 Cu at 2.41 Å and 1 Mg at 2.59 Å"}, "shortest_distances_of_other_pairs_Å": {"Cu–Mg": 3.98, "Cu–Ge": 3.98}, "lowest_mixture_of_other_formulas": [{"formula": "Cu5Ge2Se7", "space_group": "C2", "share_of_atoms": 0.7, "formation_energy_eV_per_atom": -0.311, "structure_is_by_analogy": true}, {"formula": "MgSe", "space_group": "P6_3mc", "share_of_atoms": 0.2, "formation_energy_eV_per_atom": -1.473, "structure_is_from": "the Materials Project"}, {"formula": "Mg2GeSe4", "space_group": "Pnma", "share_of_atoms": 0.087, "formation_energy_eV_per_atom": -0.992, "structure_is_from": "the Materials Project"}, {"formula": "Ge", "share_of_atoms": 0.013}], "energy_above_that_mixture_meV_per_atom": 18}, "structure": {"cell": {"a": 5.72, "c": 11.06}, "sites": [["Cu", "4d", 0, 0.5, 0.25], ["Mg", "2a", 0, 0, 0], ["Ge", "2b", 0, 0, 0.5], ["Se", "8i", 0.2357, 0.2357, 0.3678]], "relaxed_in": "r²SCAN", "before_relaxation": {"source": "a calculated one, made by putting other elements into a structure from the Materials Project or the Crystallography Open Database and relaxing it with the learned potential PET-OMat", "space_group": "I-42m", "cell": {"a": 5.756, "c": 11.232}, "sites": [["Cu", "4d", 0, 0.5, 0.25], ["Mg", "2a", 0, 0, 0], ["Ge", "2b", 0, 0, 0.5], ["Se", "8i", 0.237, 0.237, 0.3672]]}}, "notes_on_the_results": {"notes": ["With a gap as narrow as this crystal's, r²SCAN can put the wrong valley lowest, as it does in Ge.", "Through its 4 Se, Cu shares corners with 4 Cu (Cu–Se–Cu 114°), 4 Mg and 4 Ge. Through its 4 Se, Mg shares corners with 8 Cu and 4 Ge. Through its 4 Se, Ge shares corners with 8 Cu and 4 Mg.", "The MgSe in the mixture lies 11 meV per atom below a measured form, which is in space group Fm-3m (COD 9008673).", "No moments survive from a start with parallel spins.", "The band gap is direct, at Γ."]}, "run_times": {"relaxation_and_ground_state": ["The learned potential PET-MAD, first guess at the structure, which DFT may not use (8 atoms): 9 s on 4 vCPUs (AMD EPYC).", "r²SCAN single point, 3 runs (8 atoms): from 7 s (200 k-points) to 13 s (75 k-points, spin-polarised) on 4 vCPUs, summing to 31 s.", "r²SCAN relaxation (8 atoms, 5×5×5 k-mesh, 5 steps): 10 s on 4 vCPUs (AMD EPYC 9R45).", "r²SCAN single point with band energies, 2 runs (8 atoms, 147 k-points): 10 s (bands at 3 k-points) and 18 s (bands at 70 k-points) on 4 vCPUs (Intel Xeon).", "Together these used 5.2 vCPU-minutes."]}}